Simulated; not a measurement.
{"formula": "MoS2", "space_group": "R3m", "property": "a dopant's or impurity's charge states, levels and formation energy", "of": {"defect": "P on Mo's site"}, "series": ["Guests on Mo's site in MoS2 (R3m)", "P on Mo's site in different crystals"], "results": {"r²SCAN+rVV10": {"method": {"name": "r²SCAN+rVV10 supercell at one k-point, searched from several starting structures in PBEsol, corrected for its size, and set against HSE06's band edges, with the energies of the states that are stable or nearly so from a larger supercell of 96 atoms at four k-points", "program": "VASP 6.6.1 for the supercells and the alignment of the band edges, and our DFT code for the host's permittivities, gap in HSE06 and competing phases, with our own scripts for the search, the relaxations and the size correction", "known_error": "As it's run here, 16 levels of single donors were 0.12 eV from measured ones on average, or 39% of their mean depth. It gave no value for 4 more, which may be the harder ones. The tests of the method as it's run here weren't blind: the calculation, and our rules for which values count, were refined after results on those cases had been seen, though nothing was fitted to them. With earlier builds and no larger supercell, a blind test missed our pass mark on 20 donors, whose depths were 0.15 eV from measured ones on average (75% of the mean depth). Formation energies were checked only for 8 interstitial 3d metals in Si, and were 0.43 eV (16%) from measured ones on average, and mostly too low.", "formation_energies": "They are VASP's, all lowered by 0.04 eV, which is our DFT code's difference from it on single points at a charge of −1, each with its own elements. That is because VASP's PAW files here are lighter."}, "values": {"host_band_gap_in_HSE06_eV": 1.43, "stable_charges": [0, -1], "transition_levels": [{"charges": "0/-1", "above_valence_band_eV": 0.31, "below_conduction_band_eV": 1.11}], "formation_energy_with_fermi_level_at_valence_band_top_eV": {"+1": 3.07, "0": 3.0, "-1": 3.31, "-2": 4.79, "-3": 6.4}, "formation_energy_with_fermi_level_in_mid_gap_eV": 2.6, "growth_for_these_energies": {"favours_the_defect": "most", "chemical_potentials_from_elements_at_0_K_eV": {"P": -0.33, "Mo": -2.66}, "in_equilibrium_with": ["solid P₄S₉ from the Materials Project", "solid P₄S₇ from the Materials Project"]}, "unpaired_electrons": {"0": 1, "-1": 0}, "capture_of_a_carrier": {"check_of_the_relaxation_energy": {"method": "r²SCAN+rVV10 in VASP, on its own structures, corrected for each cell's size", "in_the_first_supercell_at_one_k_point_eV": 0.07, "in_96_atoms_with_four_k_points_eV": 0.06}, "charge_before": 0, "captures": "electron", "zero_phonon_line_eV": 1.11, "relaxation_energy_eV": 0.07, "mean_phonon_energy_meV": null, "huang_rhys_factor": null, "classical_barrier_to_nonradiative_capture_eV": null, "emission_peak_if_radiative_eV": 1.04, "emission_width_at_300_K_eV": 0.14}}, "bader_charges": {"method": "Bader's partition of r²SCAN+rVV10's density in our DFT code, on VASP's structures and spins, in units of e. They are usually much smaller than formal charges.", "by_the_cell's_charge": {"0": {"guest": 0.76, "atom_that_it_replaces": 1.33, "nearest_neighbours": [{"element": "S", "count": 5, "mean_charge": -0.57, "in_the_perfect_crystal": -0.66}]}, "−1": {"guest": 0.77, "atom_that_it_replaces": 1.33, "nearest_neighbours": [{"element": "S", "count": 5, "mean_charge": -0.6, "in_the_perfect_crystal": -0.66}]}}}, "second_code": {"method": "Our DFT code repeated the stable states in r²SCAN+rVV10 as single points on VASP's structures and spins, with its own PAW files and its own energies of the elements. It then searched each for a lower electronic state, with the spin free and the atoms held. The structures, the band edges, any change in a larger supercell and any hydrogen-like estimate are taken from the first calculation, so those aren't checked.", "levels_above_valence_band": {"(0/−1)": {"VASP_eV": 0.31, "dft_eV": 0.3, "difference_as_percent_of_the_gap": -0.8}}, "formation_energy_from_the_elements_in_mid_gap": {"VASP_eV": 4.96, "dft_eV": 4.92, "difference_as_percent": -0.7}, "search_by_charge": {"0": "It found no state more than 0.05 eV lower.", "−1": "It found no state more than 0.05 eV lower."}}, "g0w0": {"method": "Our DFT code ran G₀W₀ from r²SCAN, without spin–orbit coupling, on the host's own cell, with a k-mesh of 9×9×4, and on the defect's closed shells, with the supercell's 48 sites and one k-point. A closed shell's quasiparticle gives the level with the atoms held, and our own code corrects that for the cell's size, taking its charge as a point. It also adds the change that treating the layers as dielectric slabs makes to r²SCAN+rVV10's level in that cell. VASP's energy of the relaxation that follows is added where an electron leaves, and subtracted where one arrives. A level that takes several electrons at once is the mean of its steps. These levels weren't converged in the cell's size or checked against measurements, and a d or f level can depend strongly on the functional from which G₀W₀ starts.", "host's_gap_eV": 1.37, "levels": {"(0/−1)": {"r²SCAN+rVV10's_level_as_percent_of_HSE06's_gap": 22, "G₀W₀'s_level_above_its_valence_band_eV": 0.27, "as_percent_of_its_gap": 19, "steps": [{"from_charge": -1, "to_charge": 0, "G₀W₀'s_level_with_the_atoms_held_eV": 0.21, "r²SCAN+rVV10's_relaxation_energy_eV": 0.07, "change_in_a_larger_supercell_eV": -0.02}]}}}}, "HSE06": {"method": {"name": "HSE06 supercell at one k-point, with the atoms relaxed from where r²SCAN+rVV10 left them after a search in PBEsol, and corrected for its size, with r²SCAN+rVV10's changes of energy in a larger supercell of 96 atoms at four k-points", "program": "Our DFT code, after the semilocal runs in VASP 6.6.1, with our own scripts for the search, the relaxations and the size correction", "known_error": "As it's run here, 19 levels of single donors were 0.10 eV from measured ones on average, or 32% of their mean depth. It gave no value for 1 more, which may be the harder ones. The tests of the method as it's run here weren't blind: the calculation, and our rules for which values count, were refined after results on those cases had been seen, though nothing was fitted to them. With an earlier build of VASP, no larger supercell and the atoms held, a blind test missed our pass mark on 20 donors, whose depths were 0.13 eV from measured ones on average (59% of the mean depth)."}, "values": {"host_band_gap_eV": 1.3, "stable_charges": [0, -1], "transition_levels": [{"charges": "0/-1", "above_valence_band_eV": 0.15, "below_conduction_band_eV": 1.15}]}}, "DD-RSH-CAM": {"method": {"name": "DD-RSH-CAM supercell at one k-point, with the atoms relaxed from where r²SCAN+rVV10 left them after a search in PBEsol, and corrected for its size, with r²SCAN+rVV10's changes of energy in a larger supercell of 96 atoms at four k-points", "program": "Our DFT code, after the semilocal runs in VASP 6.6.1, with our own scripts for the search, the relaxations and the size correction", "known_error": "As it's run here, 20 levels of single donors were 0.15 eV from measured ones on average, or 50% of their mean depth, and mostly too deep. The tests of the method as it's run here weren't blind: the calculation, and our rules for which values count, were refined after results on those cases had been seen, though nothing was fitted to them. With an earlier build of VASP, no larger supercell and the atoms held, a blind test missed our pass mark on 17 donors, whose depths were 0.19 eV from measured ones on average (79% of the mean depth)."}, "values": {"host_band_gap_eV": 1.32, "stable_charges": [0, -1], "transition_levels": [{"charges": "0/-1", "above_valence_band_eV": 0.17, "below_conduction_band_eV": 1.15}], "capture_of_a_carrier": {"check_of_the_relaxation_energy": {"method": "r²SCAN+rVV10 in VASP, on its own structures, corrected for each cell's size", "in_the_first_supercell_at_one_k_point_eV": 0.07, "in_96_atoms_with_four_k_points_eV": 0.06}, "charge_before": 0, "captures": "electron", "zero_phonon_line_eV": 1.15, "relaxation_energy_eV": 0.08, "mean_phonon_energy_meV": null, "huang_rhys_factor": null, "classical_barrier_to_nonradiative_capture_eV": null, "emission_peak_if_radiative_eV": 1.07, "emission_width_at_300_K_eV": 0.15}}}}, "agreement": "The functionals r²SCAN+rVV10, HSE06 and DD-RSH-CAM agree that this defect can turn negative (an acceptor level), and that it is stable at a charge of 0 and −1. A level counts here however deep it is, and needn't dope the crystal. The one level that can be compared is (0/−1): r²SCAN+rVV10, HSE06 and DD-RSH-CAM put it 22%, 12% and 13% of the way up their gaps, and differ by 10% of the gap. These results aren't independent: the hybrids start from r²SCAN+rVV10's structures and spins, or from each other's, and try no other charge, and r²SCAN+rVV10 takes HSE06's band edges.", "formation_energy_from_the_elements_in_mid_gap": {"about": "The guest comes from its element at 0 K, and any atom that it replaces returns to its own, so no compound limits their chemical potentials. The Fermi level is in the middle of HSE06's gap, and each method has its own lowest charge there. The elements have r²SCAN's structures and magnetic orders in each method, but for weak moments and moves worth under 0.05 eV, and any change that r²SCAN found in a larger supercell is added in each. Unless it's noted otherwise, the r²SCAN and rev-vdW-DF2 values are VASP's, shifted by our DFT code's difference from it on single points in r²SCAN. The HSE06 value comes from the same code and supercells as its levels, with no dispersion forces. The rev-vdW-DF2 value comes from single points in VASP on r²SCAN's structures and spins, at each charge within 0.5 eV of the lowest in r²SCAN. HSE06's and rev-vdW-DF2's formation energies haven't been checked against measurements. HSE06's value rests on elemental Mo, and a hybrid is poorly suited to a metal with partly filled d bands.", "r²SCAN+rVV10": {"program": "VASP, shifted towards our DFT code", "charge": -1, "energy_eV": 4.92}, "HSE06": {"program": "our DFT code", "charge": -1, "energy_eV": 4.97, "by_charge_with_fermi_level_at_valence_band_top_eV": {"0": 5.48, "−1": 5.62}}, "rev-vdW-DF2": {"program": "VASP, shifted towards our DFT code", "charge": -1, "energy_eV": 4.62}, "agreement": {"on_the_sign": "they agree", "spread_eV": 0.35, "spread_as_percent_of_the_mean_size": 7}}, "explaining_quantities": {"about": "These are for the first supercell, and the charges that came out stable, except those whose energy is only an estimate. Each functional relaxes from the last one's structure, and stops once it's predicted to gain under 8 meV more (16 in r²SCAN, after its first step), so distances may be a few hundredths of an Å off its own minimum, or still the last one's. One k-point can split bonds that should be equal, by as much as 6% for a soft centre in a narrow gap, and so a splitting of that size doesn't show a real distortion. A guest's move off its site may be false too. Orbitals are Kohn–Sham ones at the supercell's one k-point, which misses the band edges, and count from that functional's own valence-band top with no correction for the cell's charge, so they aren't transition levels. The nearest atoms needn't all be bonded.", "host_band_edges_on_r²SCAN+rVV10's_structure_with_the_mean_potentials_aligned": {"r²SCAN+rVV10": {"valence_band_top_eV": 0.0, "conduction_band_bottom_eV": 1.03}, "HSE06": {"valence_band_top_eV": -0.29, "conduction_band_bottom_eV": 1.14}}, "host_static_permittivity_in_r²SCAN_principal_values": [5.9, 14.9, 14.9], "r²SCAN+rVV10": {"moments_and_shares": "within VASP's atomic spheres", "nearest_atoms_of_the_replaced_atom_Å": {"S": [2.4, 2.4, 2.4, 2.4, 2.4, 2.4]}, "by_charge": {"0": {"nearest_atoms_Å": {"S": [2.2, 2.2, 2.24, 2.27, 2.41], "Mo": [2.72, 2.72]}, "guest_off_its_site_Å": 0.64, "largest_move_of_a_host_atom_Å": 0.43, "the_cell's_moment_μB": 1, "moment_on_the_guest_μB": 0.01, "highest_filled_orbital": {"eV": -0.36, "percent_on_the_guest": 1}, "lowest_empty_orbital": {"eV": 0.01, "percent_on_the_guest": 2}}, "-1": {"nearest_atoms_Å": {"S": [2.21, 2.22, 2.22, 2.24, 2.4], "Mo": [2.74, 2.74]}, "guest_off_its_site_Å": 0.61, "largest_move_of_a_host_atom_Å": 0.44, "the_cell's_moment_μB": 0, "highest_filled_orbital": {"eV": -0.2, "percent_on_the_guest": 1}, "lowest_empty_orbital": {"eV": 0.91, "percent_on_the_guest": 8}}}}, "HSE06": {"moments_and_shares": "Hirshfeld's and Voronoi's, in our DFT code", "nearest_atoms_of_the_replaced_atom_Å": {"S": [2.39, 2.39, 2.39, 2.39, 2.39, 2.39]}, "by_charge": {"0": {"nearest_atoms_Å": {"S": [2.18, 2.18, 2.21, 2.25, 2.4], "Mo": [2.73]}, "guest_off_its_site_Å": 0.64, "largest_move_of_a_host_atom_Å": 0.43, "the_cell's_moment_μB": 1, "moment_on_the_guest_μB": 0.01, "highest_filled_orbital": {"eV": -0.44, "percent_on_the_guest": 2}, "lowest_empty_orbital": {"eV": 0.38, "percent_on_the_guest": 3}}, "-1": {"nearest_atoms_Å": {"S": [2.19, 2.2, 2.2, 2.22, 2.38], "Mo": [2.74]}, "guest_off_its_site_Å": 0.6, "largest_move_of_a_host_atom_Å": 0.44, "the_cell's_moment_μB": 0, "highest_filled_orbital": {"eV": -0.3, "percent_on_the_guest": 2}, "lowest_empty_orbital": {"eV": 1.37, "percent_on_the_guest": 7}}}}, "DD-RSH-CAM": {"moments_and_shares": "Hirshfeld's and Voronoi's, in our DFT code", "nearest_atoms_of_the_replaced_atom_Å": {"S": [2.39, 2.39, 2.39, 2.39, 2.39, 2.39]}, "by_charge": {"0": {"nearest_atoms_Å": {"S": [2.18, 2.19, 2.22, 2.25, 2.4], "Mo": [2.73]}, "guest_off_its_site_Å": 0.63, "largest_move_of_a_host_atom_Å": 0.43, "the_cell's_moment_μB": 1, "moment_on_the_guest_μB": 0.01, "highest_filled_orbital": {"eV": -0.41, "percent_on_the_guest": 2}, "lowest_empty_orbital": {"eV": 0.4, "percent_on_the_guest": 3}}, "-1": {"nearest_atoms_Å": {"S": [2.2, 2.21, 2.21, 2.22, 2.38], "Mo": [2.75]}, "guest_off_its_site_Å": 0.6, "largest_move_of_a_host_atom_Å": 0.44, "the_cell's_moment_μB": 0, "highest_filled_orbital": {"eV": -0.27, "percent_on_the_guest": 2}, "lowest_empty_orbital": {"eV": 1.35, "percent_on_the_guest": 8}}}}}, "structure": {"host": {"relaxed_in": "r²SCAN+rVV10", "relaxed_by": "our DFT code", "cell": {"a": 3.175, "c": 18.585}, "sites": [["Mo", "3a", 0, 0, 0], ["S", "3a", 0, 0, 0.2497], ["S", "3a", 0, 0, 0.417]], "starting_structure": "a measured one from the Crystallography Open Database"}, "defect_in_r²SCAN+rVV10": {"supercell_vectors_Å": [[6.351, -3.667, -6.195], [0.0, 7.333, -6.195], [6.351, 3.667, 6.195]], "the_16_nearest_atoms_from_the_guest_by_charge_Å": {"0": [["S", -0.52, 1.62, -1.39], ["S", 1.13, -1.29, -1.39], ["S", 0.92, -1.24, 1.62], ["S", -0.53, 1.46, 1.65], ["S", -1.9, -1.16, -0.91], ["Mo", 2.7, -0.29, 0.2], ["Mo", 1.14, 2.47, 0.19], ["Mo", -2.11, 2.51, 0.23], ["S", -2.26, -1.31, 2.0], ["Mo", 1.11, -3.13, 0.22], ["S", 2.73, 1.54, -1.35], ["S", 2.68, 1.52, 1.79], ["Mo", -3.73, -0.37, 0.41], ["Mo", -2.13, -3.12, 0.36], ["S", -3.67, 1.45, -1.23], ["S", -0.56, -3.98, -1.27]], "-1": [["S", -1.15, -1.26, -1.42], ["S", 0.52, 1.63, -1.41], ["S", -0.97, -1.21, 1.59], ["S", 0.55, 1.47, 1.59], ["S", 1.9, -1.1, -0.96], ["Mo", -2.72, -0.27, 0.16], ["Mo", -1.12, 2.5, 0.16], ["S", 2.24, -1.29, 1.95], ["Mo", -1.13, -3.1, 0.17], ["Mo", 2.12, 2.53, 0.18], ["S", -2.72, 1.57, -1.39], ["S", -2.69, 1.56, 1.74], ["Mo", 3.71, -0.29, 0.32], ["Mo", 2.12, -3.07, 0.32], ["S", 0.55, -3.93, -1.32], ["S", 3.68, 1.5, -1.32]]}}}, "notes": {"on all the methods": ["Charges from +1 to −3 were calculated, in a supercell of 48 atoms whose images lie 9.6 Å apart. There, at one mean-value k-point, away from Γ, VASP relaxed 91 defect structures with PBEsol, and then, with r²SCAN+rVV10, the best at each charge that the defect held. A relaxation stops, often at its first step in the second functional, once it is predicted to gain under 4 meV more in the first or 8 meV in the second (16 after its first step), and that gain is counted. One that runs out of steps may have up to 50 meV left. The size correction (after Kumagai and Oba) uses a static permittivity of 5.9 to 14.9 by axis. That correction takes the crystal as uniform, and served for the search's comparisons of sites, structures and spins in PBEsol and r²SCAN+rVV10, and for relaxation energies. For the formation energies and levels it was then replaced, in each functional and supercell, by a like correction for a Gaussian charge in a stack of dielectric slabs, one for each layer, with 0.7 Å of vacuum between them and the same overall permittivities. That includes a dipole across the nearest gap between layers, whose size was matched to the far atoms' potentials. None of the tests against measurements used the slabs. Of the structures in PBEsol, 52 began from random distortions, at charges of +1, 0, −1, −2 and −3. Where PBEsol left other forms near the best there, the lowest few were relaxed in r²SCAN+rVV10 too. Last, four in PBEsol began from the best structure of a nearby charge. That stage, with its finds carried to nearby charges, lowered the first supercell's own state by 0.25 eV at +1, 0.22 eV at 0 and 0.07 eV at −1. Since the first supercell's size can decide between close structures, seven more of them, at charges of −1, −2 and −3, were relaxed in r²SCAN+rVV10 in a larger one too. Of those, one gave no usable energy. No clearly lower state came of that.", "Each layer's mean position in its plane was held, since in a supercell one defect can make whole layers slide, as it couldn't in a large crystal.", "Only the nearest neighbours are listed, so longer bonds may be left out.", "Every value leaves out spin–orbit coupling, which in r²SCAN+rVV10 narrows the host's gap by 0.03 eV (3%).", "The host was relaxed with its symmetry kept. On a coarser k-mesh that both codes took, VASP's gap with the supercell's PAW files differs from our DFT code's in HSE06 by +0.014 eV (+1.0%), and in DD-RSH-CAM by +0.005 eV (+0.4%).", "DD-RSH-CAM's share of exact exchange comes from the electronic permittivity in r²SCAN, and wasn't made self-consistent. Fitted to the screening in the random-phase approximation on r²SCAN's bands, its inverse range is 1.39 Å⁻¹.", "The search can still miss a lower structure. In 91 settled defects of a random sample, twelve further random starting structures at each charge that they held lowered the least energy at some Fermi level by over 0.1 eV in 11, in r²SCAN's first supercell. The median of those falls was 0.4 eV (17% of the gap), and the largest 1.9 eV. Counting unstable charges too, 27 of 424 states fell by over 0.1 eV. This record's values include no such further random structures.", "At a charge of +1, 0 and −1, the stage with random starts replaced the search's earlier state, for a gain of under 0.5 eV. That earlier state may not have gone on to any larger supercell or hybrid, where it could be the lower. ", "To scale any error here, 0.1 eV is 7% of this crystal's gap in HSE06. The tests and other runs of ours that the methods' notes cite mostly used earlier builds of the programs."], "on r²SCAN+rVV10": ["Aligned by the mean electrostatic potential, HSE06's valence-band top lies 0.29 eV below r²SCAN+rVV10's, and its conduction-band bottom 0.11 eV above r²SCAN+rVV10's, whose gap is 1.03 eV with the supercell's settings. Unless it is said below, a deep level stays put while those edges move, so its depth changes by that edge's shift.", "With r²SCAN+rVV10, VASP also relaxed the states that are stable or nearly so in a larger supercell, of 96 atoms whose images lie 12.7 Å apart, and corrected them likewise. That changed their energies by +0.04 eV at +1, +0.10 eV at 0, +0.08 eV at −1, +0.17 eV at −2 and +0.16 eV at −3. In that cell they and the perfect crystal were last relaxed with four k-points in place of one, which by itself changed their energies by up to 0.13 eV. But at +1 the run with four can't be used, as it didn't finish, moved the far atoms too or brought one of the defect's levels into a band. So the energy there is less sure, and takes that change from the nearest charge that has its own. The results include those changes, while the structures and the relaxation that follows a capture are the first cell's. Any other charge takes the change of the nearest one that was repeated. Counting from the valence-band top, the first cell alone gave (0/−1) at 0.33 eV; (−1/−2) at 1.38 eV.", "No positive state was found to be stable in the gap (though the crossing (+1/0) lies only 0.07 eV inside the valence band).", "At a charge of 0, with one unpaired electron and 61% of the atoms' spin on two Mo, it has 5 S at 2.20 to 2.41 Å, where Mo had 6 S at 2.40 Å (of which 1 S is now 3.29 Å away), and lies 0.6 Å off the site. At a charge of −1, it has 5 S at 2.21 to 2.40 Å, where Mo had 6 S at 2.40 Å (of which 1 S is now 3.24 Å away), and lies 0.6 Å off the site.", "At a charge of −3 it or the atoms near it can rearrange, but the best such structure that was found misses being stable by 0.24 eV where it comes nearest: it has 3 S at 2.14 to 2.18 Å, where Mo had 6 S at 2.40 Å (of which 3 S are now 2.80 to 2.83 Å away), and lies 0.5 Å off the site.", "At a charge of 0 the defect can capture an electron from the conduction-band bottom, which frees 1.11 eV. The atoms then move, by 1.1 amu^½ Å in mass-weighted distance, and give 0.07 eV to phonons, so the emission peaks at 1.04 eV. They relax too little within the cell for the phonons' energy to be told from noise, but by a classical estimate the band is 0.14 eV wide at half its height at 300 K. As it came, that energy is 33 meV, for a Huang–Rhys factor of 2.1, which is only for information. The two states' parabolas cross 3.9 eV up, which is the classical barrier to capture without light. Any error in HSE06's gap passes into these energies. With so little relaxation the barrier can't be told from noise either. In our tests of an earlier version of this method in GaN, emission peaks were 0.15 to 0.9 eV too low, or 4 to 26% of its gap.", "The size correction reaches 1.6 eV in the first supercell, so the energy at a charge of −3 is less sure.", "The chemical potentials rest on energies at 0 K in r²SCAN+rVV10, by our DFT code, of the elements, the host and any competing phases, each relaxed within its symmetry and searched for lower magnetic states in small cells. Those phases were picked from lists of known and predicted crystals by earlier calculations and learned potentials' estimates, so one may have been missed. Unmeasured cells that seem to be only the host with a little of the guest weren't counted.", "The potentials depend on a compound that is made of molecules, and is counted as a solid at 0 K. If it's a gas in a real growth, the defect's cost could differ by an eV or more."], "on HSE06": ["Our DFT code then relaxed the perfect cell and five of the defect's structures in HSE06, on the same lattice but without dispersion forces. The perfect cell's atoms moved by up to 0.02 Å, which gained 0.12 eV, and the defect's structures were given the same moves beforehand. The valence-band top and the gap of 1.30 eV are HSE06's by our DFT code for the crystal's own cell, whose atoms were relaxed likewise, but on a k-mesh and with its symmetry kept. That narrowed the gap by 0.13 eV.", "At each structure's end our DFT code searched for a lower electronic state, with the net spin free. The atoms were held in that search, so it can miss a state that is lower only once they have moved. For the states that count it found none more than 0.03 eV lower.", "With r²SCAN+rVV10, VASP also relaxed the states that are stable or nearly so in a larger supercell, of 96 atoms whose images lie 12.7 Å apart, and corrected them likewise. That changed their energies by +0.04 eV at +1, +0.10 eV at 0, +0.08 eV at −1, +0.17 eV at −2 and +0.16 eV at −3. In that cell they and the perfect crystal were last relaxed with four k-points in place of one, which by itself changed their energies by up to 0.13 eV. But at +1 the run with four can't be used, as it didn't finish, moved the far atoms too or brought one of the defect's levels into a band. So the energy there is less sure, and takes that change from the nearest charge that has its own. HSE06 wasn't run in that cell, and its energies at those charges are given the same changes. Any other charge takes the change of the nearest one that was repeated.", "As the Fermi level rises through the gap, the defect's charge goes from 0 to −1. (0/−1) lies 0.15 eV above the valence-band top and 1.15 eV below the conduction-band bottom. No positive state was found to be stable in the gap (though the crossing (+1/0) lies only 0.21 eV inside the valence band).", "Counting from the valence-band top, the study from r²SCAN+rVV10's energies, in HSE06's gap of 1.43 eV on r²SCAN's structure, has (0/−1) at 0.31 eV.", "At a charge of 0, with one unpaired electron and 67% of the atoms' spin on two Mo and one S, it has 5 S at 2.18 to 2.40 Å, where Mo had 6 S at 2.39 Å (of which 1 S is now 3.28 Å away), and lies 0.6 Å off the site. At a charge of −1, it has 5 S at 2.19 to 2.38 Å, where Mo had 6 S at 2.39 Å (of which 1 S is now 3.23 Å away), and lies 0.6 Å off the site.", "At a charge of −3 it can rearrange, but the best such structure that was found misses being stable by 0.34 eV where it comes nearest: it has 3 S at 2.14 to 2.17 Å, where Mo had 6 S at 2.39 Å (of which 3 S are now 2.79 to 2.83 Å away), and lies 0.5 Å off the site.", "The defect's own relaxation in HSE06 gained 0.01 eV at +1, 0.01 eV at 0, 0.01 eV at −1, 0.00 eV at −2 and 0.01 eV at −3."], "on DD-RSH-CAM": ["Our DFT code then relaxed the perfect cell and five of the defect's structures in DD-RSH-CAM, on the same lattice but without dispersion forces. The perfect cell's atoms moved by up to 0.02 Å, which gained 0.13 eV, and the defect's structures were given the same moves beforehand. The valence-band top and the gap of 1.32 eV are DD-RSH-CAM's by our DFT code for the crystal's own cell, whose atoms were relaxed likewise, but on a k-mesh and with its symmetry kept. That narrowed the gap by 0.13 eV. DD-RSH-CAM's share of exact exchange falls from 100% at short range to 8% at long range, which is the inverse of the crystal's electronic permittivity, and is half way between at 0.3 Å. Where a band edge is made of d levels whose shell isn't full, DD-RSH-CAM's gap can be far too wide: by 1 to 3 eV in the monoxides from MnO to NiO (Liu et al., 2020, J. Phys.: Condens. Matter 32, 015502). In our tests it is 0.7 eV too wide in TiO₂, whose shell is empty, and in LiCoO₂, whose cobalt has no moment, it is 6.5 eV where HSE06 gives 4.2.", "At each structure's end our DFT code searched for a lower electronic state, with the net spin free. The atoms were held in that search, so it can miss a state that is lower only once they have moved. For the states that count it found none more than 0.03 eV lower.", "With r²SCAN+rVV10, VASP also relaxed the states that are stable or nearly so in a larger supercell, of 96 atoms whose images lie 12.7 Å apart, and corrected them likewise. That changed their energies by +0.04 eV at +1, +0.10 eV at 0, +0.08 eV at −1, +0.17 eV at −2 and +0.16 eV at −3. In that cell they and the perfect crystal were last relaxed with four k-points in place of one, which by itself changed their energies by up to 0.13 eV. But at +1 the run with four can't be used, as it didn't finish, moved the far atoms too or brought one of the defect's levels into a band. So the energy there is less sure, and takes that change from the nearest charge that has its own. DD-RSH-CAM wasn't run in that cell, and its energies at those charges are given the same changes. Any other charge takes the change of the nearest one that was repeated.", "As the Fermi level rises through the gap, the defect's charge goes from 0 to −1. (0/−1) lies 0.17 eV above the valence-band top and 1.15 eV below the conduction-band bottom. No positive state was found to be stable in the gap (though the crossing (+1/0) lies only 0.18 eV inside the valence band).", "Counting from the valence-band top, the study from r²SCAN+rVV10's energies, in HSE06's gap of 1.4 eV, has (0/−1) at 0.31 eV. That puts (0/−1) 1.11 eV below HSE06's conduction-band bottom.", "At a charge of 0, with one unpaired electron and 54% of the atoms' spin on two Mo, it has 5 S at 2.18 to 2.40 Å, where Mo had 6 S at 2.39 Å (of which 1 S is now 3.28 Å away), and lies 0.6 Å off the site. At a charge of −1, it has 5 S at 2.20 to 2.38 Å, where Mo had 6 S at 2.39 Å (of which 1 S is now 3.23 Å away), and lies 0.6 Å off the site.", "At a charge of −3 it can rearrange, but the best such structure that was found misses being stable by 0.27 eV where it comes nearest: it has 3 S at 2.14 to 2.18 Å, where Mo had 6 S at 2.39 Å (of which 3 S are now 2.79 to 2.82 Å away), and lies 0.5 Å off the site.", "The defect's own relaxation in DD-RSH-CAM gained 0.01 eV at +1, 0.01 eV at 0, 0.01 eV at −1, 0.00 eV at −2 and 0.02 eV at −3.", "At a charge of 0 the defect can capture an electron from the conduction-band bottom, which frees 1.15 eV. The atoms then move, by 1.1 amu^½ Å in mass-weighted distance, and give 0.08 eV to phonons, so the emission peaks at 1.07 eV. They relax too little within the cell for the phonons' energy to be told from noise, but by a classical estimate the band is 0.15 eV wide at half its height at 300 K. As it came, that energy is 33 meV, for a Huang–Rhys factor of 2.5, which is only for information. The two states' parabolas cross 3.5 eV up, which is the classical barrier to capture without light. Any error in DD-RSH-CAM's gap passes into these energies. With so little relaxation the barrier can't be told from noise either. This hybrid's light, as it's calculated here, wasn't checked against measurement."]}, "run_times": ["HSE06 single point, with a search for lower states, in our DFT code (48 atoms): 139 s on 8 vCPUs (AMD EPYC).", "HSE06 relaxation, with a search for lower states, in our DFT code, 6 runs (48 atoms): 68 to 1,234 s each on 8 vCPUs (AMD EPYC, Intel Xeon).", "HSE06 band edges of the host in our DFT code (3 atoms): 7 s on 16 vCPUs (AMD EPYC).", "HSE06 relaxation of the host's own cell in our DFT code (3 atoms): 12 s on 8 vCPUs (AMD EPYC).", "HSE06 band edges of the host in our DFT code (3 atoms): 26 s on 8 vCPUs (Intel Xeon).", "DD-RSH-CAM single point, with a search for lower states, in our DFT code, 2 runs (48 atoms): 141 to 165 s each on 8 vCPUs (AMD EPYC, Intel Xeon).", "DD-RSH-CAM relaxation, with a search for lower states, in our DFT code, 7 runs (48 atoms): 103 to 963 s each on 8 vCPUs (AMD EPYC, Intel Xeon).", "DD-RSH-CAM band edges of the host in our DFT code (3 atoms): 7 s on 16 vCPUs (AMD EPYC).", "DD-RSH-CAM relaxation of the host's own cell in our DFT code (3 atoms): 15 s on 8 vCPUs (Intel Xeon).", "DD-RSH-CAM band edges of the host in our DFT code (3 atoms): 17 s on 8 vCPUs (Intel Xeon).", "HSE06 single point of a reference in our DFT code, 2 runs (1 to 4 atoms): 9 to 11 s each on 8 vCPUs (AMD EPYC).", "r²SCAN+rVV10 single point, with a search for lower states, in our DFT code, 3 runs (48 atoms): 67 to 207 s each on 8 vCPUs (AMD EPYC, Intel Xeon).", "r²SCAN+rVV10 single point of a reference in our DFT code, 2 runs (1 to 4 atoms): 4 to 10 s each on 8 vCPUs (AMD EPYC, Intel Xeon).", "G₀W₀ of the host in our DFT code (3 atoms): 116 s on 16 vCPUs (Intel Xeon).", "G₀W₀ of a doped supercell in our DFT code (48 atoms): 71 s on 16 vCPUs (AMD EPYC)."]}